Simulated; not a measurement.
{"material": "amorphous SiO₂/largely crystalline HfO₂ with an oxide layer of 50% Ge and 50% Pm", "family": "dipole layers between amorphous silica and largely crystalline hafnia", "design": {"dopant": "Pm", "codopant": "Ge", "share": 50}, "added_cations_1e14_per_cm2": {"Ge": 3.63, "Pm": 3.63}, "method": "Learned potentials made this structure. NEP89 quenched the two films, and PET-MAD relaxed them, and then, with every mass set to 25 u, melted the middle of the stack at 5000 K, held it at 3200 K for 4.5 ps, cooled it to 1400 K in 9 ps and then to 100 K, and relaxed it. r²SCAN in our DFT code at 500 eV (PAW, Γ point, dipole correction) then relaxed it for up to 12 steps, towards 0.12 eV/Å. Atoms tagged 0 stayed where the potentials put them, and those tagged 2 moved as one body. The undoped stacks' and crystalline oxides' values were calculated beforehand in our DFT code, with the same PAW files. A threshold shift is the vacuum step of a blank, which is the same stack with a layer of HfO₂, less this stack's. The learned potential is poor for open 4f shells, so it melted La in place of Pm, and only the DFT relaxation tells the two apart. There Pm is trivalent, with its 4f electrons held in the core, so their levels are left out of the gap.", "check_against_measurements": "This method missed its check: for six elements, differences between mean shifts were 0.32 V off, where 0.25 was allowed and predicting no change gives 0.44. That supports a large change's direction, and not its size. The other quantities are unchecked. No measured shift was compared for Ge. No measured shift was compared for Pm.", "limits": "There is no silicon channel, gate metal or fixed charge, and the layer was put at the interface by hand. The potentials have no explicit long-range electrostatics. PET-MAD's energies favour large dipoles more than r²SCAN's do, so it probably exaggerates differences between layers. The slab's free faces can set its gap. The melt's height is fixed by an assumed volume for each oxide, which the added thickness mostly repeats.", "note": "This is one small glass. Its step scatters from glass to glass by 0.6 to 1.2 V, depending on the layer, so only the mean of many is a prediction. A state's shares are as our DFT code divides it among the atoms, and another division would give other shares.", "caution": "Some of these results are doubtful; see the notes after them.", "zero_of_the_shifts": "The blank only adds HfO₂ to HfO₂, which should shift nothing, yet its vacuum step lies 0.26 ± 0.05 V from that of the stack with no layer, for an unknown cause. So the zero of these shifts is unsure by about that much, and those from the blank were mostly more negative than the measured ones. This layer's mean shift is negative from the blank and positive from the stack with no layer, so the calculation doesn't show which way it moves a threshold.", "threshold_shift_of_all_cells_V": {"mean": -0.233, "standard_error": 0.072, "cells": 126, "mean_from_the_stack_with_no_layer": 0.036}, "r2SCAN": {"vacuum_step_hafnia_less_silica_eV": -1.722, "slab_gap_eV": 3.743, "highest_filled_state_shares": {"Si": 0.0, "O": 0.94, "Hf": 0.04, "Pm": 0.01, "Ge": 0.0}, "lowest_empty_state_shares": {"Si": 0.0, "O": 0.39, "Hf": 0.6, "Pm": 0.0, "Ge": 0.0}, "threshold_shift_V": 0.243, "largest_force_left_eV_per_angstrom": 0.284, "dopants": {"Ge": {"effective_coordination_number": 3.97, "oxygen_bond_angstrom": 1.744, "share_of_its_oxygens_on_Si": 0.75, "share_of_its_oxygens_on_Hf": 0.12}, "Pm": {"effective_coordination_number": 4.54, "oxygen_bond_angstrom": 2.316, "share_of_its_oxygens_on_Si": 0.41, "share_of_its_oxygens_on_Hf": 0.71}}, "Si_O_Si_bridges": 37, "oxygens_on_one_Si": 22, "O_O_bonds": 0}, "structure_from_the_learned_potentials": {"cell_angstrom": [10.5, 10.5, 29.0], "elements": "Si O Si O O O O O O Si O O Si O O O Si O O O Si O O O Si O O O O O Si O Si Si Si Si Si Si O O O O O Si Si O O O Si O O Si O Si Si O O Si O Si O O O O Si O O O O O Si O O Hf O O O O O O O O Hf Hf O Hf O O Hf O O O O O O O O O Hf Hf Hf Hf Hf Hf Hf O Hf O O O O O Hf Hf Hf Hf O O O Hf O O O Hf O O O Hf O O O O O Hf Hf O O O O Hf O Hf O O O O O O Pm O O O Pm Ge Pm O O Ge O Ge O O Pm Ge O O", "tags": "0010100110000100011111110000010100001110001101101101011001100100011011102112212211121121212121122212121112211112112122112222112222121221121212211111111111111111111111", "positions_angstrom": [[4.132, 8.754, 5.8], [2.688, 8.373, 5.098], [4.366, 7.803, 14.14], [7.721, 10.191, 6.161], [9.56, 9.071, 15.58], [3.812, 10.216, 6.408], [1.936, 1.716, 5.919], [4.132, 2.52, 10.139], [5.6, 9.119, 10.601], [5.612, 3.394, 6.512], [0.353, 2.418, 8.008], [10.269, 0.332, 6.514], [8.254, 7.881, 8.336], [9.378, 2.807, 10.193], [8.756, 3.938, 7.771], [3.432, 5.638, 8.218], [9.342, 2.672, 8.602], [1.706, 3.18, 10.137], [4.154, 8.281, 12.571], [6.362, 1.226, 9.987], [4.644, 7.854, 11.057], [6.244, 3.873, 10.63], [6.349, 0.338, 12.499], [1.23, 6.354, 9.622], [0.407, 1.832, 6.47], [3.043, 1.366, 8.188], [9.001, 9.326, 8.318], [4.945, 4.82, 6.089], [0.233, 7.231, 5.42], [10.105, 7.802, 11.231], [9.237, 6.753, 5.858], [3.49, 7.698, 9.905], [8.638, 3.799, 6.144], [2.546, 6.866, 8.843], [3.883, 5.871, 6.663], [1.753, 7.31, 5.946], [0.553, 6.472, 11.066], [4.324, 3.773, 16.895], [3.261, 1.769, 13.289], [9.83, 2.774, 5.643], [2.514, 5.866, 5.768], [5.71, 3.415, 8.116], [0.278, 2.683, 12.692], [0.69, 9.216, 15.352], [7.04, 8.724, 5.942], [10.024, 2.056, 16.118], [3.769, 3.388, 15.43], [8.46, 1.379, 8.124], [5.643, 2.713, 9.646], [1.235, 0.212, 15.339], [4.424, 7.41, 6.688], [8.513, 8.173, 11.18], [5.634, 8.903, 5.138], [5.781, 4.882, 11.811], [6.579, 10.4, 10.963], [9.16, 6.843, 7.481], [8.917, 5.226, 5.43], [2.692, 1.885, 9.727], [7.98, 7.386, 9.845], [3.354, 1.25, 6.62], [6.888, 8.104, 7.464], [10.256, 5.09, 11.364], [7.098, 3.296, 5.847], [4.581, 2.198, 6.108], [8.854, 0.055, 7.274], [4.279, 8.911, 15.275], [5.962, 2.221, 14.205], [1.863, 7.658, 7.565], [8.106, 9.746, 10.957], [7.104, 5.045, 12.791], [6.864, 0.888, 13.936], [8.114, 7.74, 5.196], [9.154, 1.577, 23.847], [6.741, 1.52, 18.464], [10.41, 5.194, 20.028], [6.345, 1.574, 23.898], [9.155, 5.079, 23.845], [7.606, 3.533, 18.515], [1.415, 3.326, 22.086], [3.91, 8.575, 23.848], [5.546, 7.2, 18.67], [0.132, 8.579, 20.085], [1.522, 8.605, 18.551], [10.449, 10.324, 23.474], [7.299, 1.825, 16.613], [4.041, 3.219, 19.778], [3.905, 1.582, 23.843], [0.196, 10.319, 18.261], [7.782, 1.576, 22.375], [5.392, 4.969, 16.921], [3.946, 6.825, 21.889], [5.505, 10.301, 18.422], [9.161, 8.577, 23.848], [0.316, 6.09, 14.528], [5.21, 4.896, 19.782], [3.902, 5.079, 23.849], [6.344, 5.075, 23.899], [3.94, 3.332, 21.889], [9.183, 3.512, 19.777], [5.199, 6.826, 23.474], [9.88, 6.702, 16.348], [2.534, 5.077, 22.373], [1.235, 5.065, 18.514], [9.271, 6.928, 19.776], [3.99, 6.632, 19.768], [6.665, 3.326, 22.085], [10.452, 6.826, 23.47], [0.149, 6.945, 18.259], [4.911, 2.572, 17.853], [8.323, 1.523, 20.082], [0.356, 3.054, 18.812], [9.191, 3.325, 21.891], [6.677, 5.403, 18.438], [8.678, 0.545, 16.072], [7.782, 5.076, 22.374], [4.016, 0.012, 19.732], [9.194, 10.324, 21.89], [1.096, 5.076, 23.896], [8.299, 6.011, 15.095], [9.248, 10.123, 19.683], [1.095, 1.575, 23.902], [6.351, 8.577, 23.9], [6.668, 10.325, 22.082], [5.195, 3.326, 23.472], [7.928, 5.303, 20.24], [2.934, 3.9, 17.842], [6.67, 6.827, 22.088], [5.202, 10.324, 23.473], [1.418, 10.326, 22.086], [3.945, 10.323, 21.891], [8.046, 8.566, 20.219], [9.195, 6.827, 21.888], [8.419, 1.407, 14.068], [2.538, 8.577, 22.374], [2.531, 1.576, 22.375], [2.746, 1.607, 20.129], [8.216, 6.655, 17.846], [1.421, 6.828, 22.08], [3.062, 8.586, 20.181], [10.445, 3.325, 23.474], [2.596, 6.737, 18.372], [7.787, 8.576, 22.376], [1.102, 8.574, 23.897], [2.807, 10.155, 18.147], [8.07, 10.332, 17.99], [1.196, 8.124, 16.438], [1.177, 8.659, 13.858], [6.912, 10.209, 15.076], [5.955, 8.748, 16.796], [5.855, 7.13, 14.418], [7.884, 7.713, 12.599], [4.601, 4.268, 12.756], [1.512, 1.554, 17.359], [4.402, 2.896, 13.844], [1.586, 0.55, 12.773], [1.78, 6.59, 12.106], [2.69, 4.942, 20.248], [7.34, 6.505, 13.738], [5.36, 6.376, 11.26], [1.628, 6.918, 13.8], [2.175, 0.658, 10.614], [5.353, 1.691, 20.13], [9.481, 3.576, 14.611], [0.265, 3.411, 11.107], [0.076, 4.902, 16.789], [3.228, 6.649, 14.415]]}, "structure_after_r2SCAN": {"cell_angstrom": [10.5, 10.5, 29.0], "elements": "Si O Si O O O O O O Si O O Si O O O Si O O O Si O O O Si O O O O O Si O Si Si Si Si Si Si O O O O O Si Si O O O Si O O Si O Si Si O O Si O Si O O O O Si O O O O O Si O O Hf O O O O O O O O Hf Hf O Hf O O Hf O O O O O O O O O Hf Hf Hf Hf Hf Hf Hf O Hf O O O O O Hf Hf Hf Hf O O O Hf O O O Hf O O O Hf O O O O O Hf Hf O O O O Hf O Hf O O O O O O Pm O O O Pm Ge Pm O O Ge O Ge O O Pm Ge O O", "tags": "0010100110000100011111110000010100001110001101101101011001100100011011102112212211121121212121122212121112211112112122112222112222121221121212211111111111111111111111", "positions_angstrom": [[4.132, 8.754, 5.8], [2.688, 8.373, 5.098], [4.359, 8.137, 14.062], [7.721, 10.191, 6.161], [9.419, 9.179, 15.315], [3.812, 10.216, 6.408], [1.936, 1.716, 5.919], [4.106, 2.536, 10.133], [5.593, 9.258, 10.518], [5.612, 3.394, 6.512], [0.353, 2.418, 8.008], [10.269, 0.332, 6.514], [8.254, 7.881, 8.336], [9.421, 2.888, 10.183], [8.756, 3.938, 7.771], [3.432, 5.638, 8.218], [9.342, 2.672, 8.602], [1.752, 3.402, 10.008], [4.146, 8.443, 12.456], [6.372, 1.307, 9.89], [4.631, 8.0, 10.958], [6.21, 3.952, 10.559], [6.384, 0.563, 12.398], [1.221, 6.366, 9.602], [0.407, 1.832, 6.47], [3.043, 1.366, 8.188], [9.001, 9.326, 8.318], [4.945, 4.82, 6.089], [0.233, 7.231, 5.42], [10.092, 7.94, 11.148], [9.237, 6.753, 5.858], [3.469, 7.8, 9.827], [8.638, 3.799, 6.144], [2.546, 6.866, 8.843], [3.883, 5.871, 6.663], [1.753, 7.31, 5.946], [0.542, 6.617, 11.028], [4.129, 4.247, 16.493], [3.345, 1.802, 13.133], [9.83, 2.774, 5.643], [2.514, 5.866, 5.768], [5.71, 3.415, 8.116], [0.382, 2.945, 12.61], [0.488, 9.585, 15.019], [7.04, 8.724, 5.942], [9.993, 2.73, 15.877], [3.569, 3.704, 15.086], [8.46, 1.379, 8.124], [5.611, 2.756, 9.624], [0.555, 0.685, 14.976], [4.424, 7.41, 6.688], [8.499, 8.289, 11.121], [5.634, 8.903, 5.138], [5.715, 5.029, 11.653], [6.582, 10.521, 10.894], [9.16, 6.843, 7.481], [8.917, 5.226, 5.43], [2.64, 2.006, 9.663], [7.956, 7.421, 9.845], [3.354, 1.25, 6.62], [6.888, 8.104, 7.464], [10.241, 5.24, 11.363], [7.098, 3.296, 5.847], [4.581, 2.198, 6.108], [8.854, 0.055, 7.274], [4.395, 9.352, 15.074], [5.945, 2.543, 14.024], [1.863, 7.658, 7.565], [8.098, 9.854, 10.874], [7.014, 5.2, 12.658], [6.915, 1.252, 13.769], [8.114, 7.74, 5.196], [8.96, 2.204, 23.427], [6.586, 2.07, 18.033], [10.2, 5.815, 19.618], [6.151, 2.202, 23.477], [8.961, 5.706, 23.424], [7.379, 4.122, 18.14], [1.221, 3.953, 21.665], [3.716, 9.202, 23.428], [5.358, 7.764, 18.245], [-0.053, 9.242, 19.606], [1.38, 9.182, 18.12], [10.255, 10.951, 23.053], [7.454, 2.354, 16.32], [3.895, 3.801, 19.384], [3.711, 2.209, 23.423], [-0.175, 11.021, 17.675], [7.589, 2.204, 21.954], [5.181, 5.452, 16.491], [3.752, 7.452, 21.468], [5.278, 10.888, 17.994], [8.967, 9.205, 23.427], [0.161, 6.645, 14.227], [5.028, 5.492, 19.368], [3.708, 5.706, 23.428], [6.15, 5.702, 23.478], [3.746, 3.96, 21.468], [8.988, 4.122, 19.365], [5.005, 7.453, 23.054], [9.639, 7.126, 15.982], [2.34, 5.704, 21.952], [1.076, 5.661, 18.155], [9.051, 7.538, 19.344], [3.823, 7.233, 19.367], [6.471, 3.953, 21.664], [10.258, 7.453, 23.049], [-0.066, 7.551, 17.834], [4.761, 3.08, 17.453], [8.133, 2.123, 19.653], [0.204, 3.621, 18.53], [8.997, 3.952, 21.47], [6.458, 5.951, 17.997], [8.849, 1.006, 15.879], [7.588, 5.704, 21.953], [3.818, 0.631, 19.307], [9.0, 10.952, 21.47], [0.902, 5.704, 23.475], [8.195, 6.084, 14.885], [9.044, 10.727, 19.27], [0.901, 2.202, 23.481], [6.158, 9.205, 23.479], [6.475, 10.952, 21.661], [5.001, 3.954, 23.051], [7.726, 5.933, 19.809], [2.764, 4.417, 17.465], [6.476, 7.454, 21.667], [5.008, 10.952, 23.052], [1.224, 10.954, 21.665], [3.751, 10.95, 21.47], [7.845, 9.17, 19.823], [9.001, 7.455, 21.467], [8.45, 1.833, 13.814], [2.344, 9.204, 21.954], [2.337, 2.204, 21.954], [2.555, 2.243, 19.722], [7.958, 7.274, 17.421], [1.227, 7.455, 21.659], [2.904, 9.2, 19.748], [10.251, 3.952, 23.054], [2.398, 7.329, 18.01], [7.593, 9.204, 21.955], [0.908, 9.202, 23.476], [2.503, 10.852, 17.796], [7.812, 10.757, 17.642], [1.287, 8.74, 16.108], [1.146, 9.113, 13.564], [7.056, 10.634, 14.943], [6.061, 9.304, 16.594], [5.801, 7.368, 14.333], [7.865, 7.884, 12.549], [4.472, 4.467, 12.533], [1.297, 2.225, 17.081], [4.344, 3.079, 13.607], [1.498, 0.88, 12.659], [1.805, 6.814, 12.012], [2.525, 5.552, 19.846], [7.196, 6.667, 13.59], [5.367, 6.534, 11.114], [1.609, 7.356, 13.642], [1.945, 0.865, 10.522], [5.181, 2.278, 19.751], [9.401, 3.965, 14.245], [0.322, 3.6, 10.995], [0.017, 5.402, 16.468], [3.133, 7.094, 14.418]]}, "notes_on_the_results": {"known_limit": "Where our DFT code holds a lanthanide's 4f shell in the core, it uses pslibrary's PAW files with an added f projector. That projector was set by agreement with VASP, so a repeat in VASP isn't wholly independent. "}, "run_times": ["melt and quench of 2 cells with the learned potential PET-MAD, 64 runs (166 atoms): 2,229 to 7,440 s each on 4 vCPUs (AMD EPYC, Intel Xeon).", "r²SCAN relaxation in our DFT code, 127 runs (166 atoms): 146 to 2,264 s each on 16 vCPUs (AMD EPYC, Intel Xeon).", "HSE06 single point in our DFT code, 4 runs (166 atoms): 524 to 1,050 s each on 16 vCPUs (AMD EPYC, Intel Xeon)."]}